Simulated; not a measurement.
{"formula": "CuPt3O6", "space_group": "Cmmm", "property": "orbital make-up of the electronic states", "method": {"name": "r²SCAN+U (U = 3 eV on Cu), with Löwdin's projections of the states", "program": "our DFT code", "known_error": "In our tests on eleven compounds of Cr to Ni, VASP's U, which acts on other orbitals than our DFT code's, gave the d states 1 to 9 points more of the valence edge, in one made the lowest empty state another band's, and moved the d states' centre up by up to 0.4 eV and the anion's p down by up to 0.6 in the five where those were compared, while another choice of orbitals often changes a share by 10 to 60% of itself."}, "notes": ["Our DFT code projects the states on free atoms' orbitals, made orthogonal by Löwdin's method, and our own script averages over energy, so counts and shares are approximate.", "A shell's centre is the mean energy of the middle 80% of its filled states, over all its element's atoms, and its marks are the means around their 10% and 90% points. Its count includes its share of the bonds, so a formally empty shell has one too.", "What a shell has below the lowest energy that is counted, as in the 2s bands of N, O and F, is left out, so its count can be short.", "Energies are from the Fermi level, and states are counted down to −12 eV. A shell may have gaps between its marks, so its centre is a mean and needn't be a level. Weight in a distant band can pull a mark far out, and the centre too.", "The U lowers the filled states of the shell that it acts on and raises the empty ones, so these figures depend on its size.", "Densities of states are of both spins, and are converged to about 5%, except beside narrow peaks and in dips. Those at the Fermi level are averaged over about 0.1 eV, so beside a steep edge they take in its tail.", "The rest of the states lies in shells that aren't named, such as most elements' outer s, or in no orbital, as between the atoms. Most metals' empty p shells aren't projected on, so their neighbours' counts and shares take in part of that weight.", "These states are calculated without spin–orbit coupling, which would split Pt 5d.", "The remaining notes are on the crystal's structure and ground state.", "r²SCAN+U can choose the wrong magnetic order, or give one to a crystal that really has none."], "caution": "The crystal's structure or ground state is in some doubt; see the notes after the results.", "values": {"filled_shells": {"Cu 3d": {"electrons_per_atom": 9.3, "centre_eV": -4.0, "lower_mark_eV": -6.0, "upper_mark_eV": -2.5}, "Pt 5d": {"electrons_per_atom": 7.8, "centre_eV": -4.07, "lower_mark_eV": -8.2, "upper_mark_eV": -1.4}, "O 2p": {"electrons_per_atom": 4.9, "centre_eV": -5.24, "lower_mark_eV": -8.3, "upper_mark_eV": -1.8}}, "states_at_the_fermi_level_per_eV_per_atom": 0.16, "mean_states_per_eV_per_atom_in_ranges_from_the_fermi_level": {"−1.5 to 0 eV": 0.32, "−0.3 to 0 eV": 0.11, "0 to 0.3 eV": 0.17, "0 to 1.5 eV": 0.23}, "shares_at_the_fermi_level_percent": {"Pt 5d": 41, "Cu 3d": 35, "O 2p": 14, "the rest": 10}, "states_at_the_fermi_level_per_eV_per_atom_of_its_element": {"Cu 3d": 0.56, "Pt 5d": 0.22, "O 2p": 0.038}}, "structure": {"cell": {"a": 7.158, "b": 9.975, "c": 3.132}, "sites": [["Cu", "2a", 0, 0, 0], ["Pt", "2b", 0.5, 0, 0], ["Pt", "4f", 0.25, 0.25, 0.5], ["O", "4j", 0, 0.1471, 0.5], ["O", "8p", 0.2072, 0.3715, 0]], "relaxed_in": "r²SCAN+U (U = 3 eV on Cu)", "starting_structure": "a calculated one from the Open Quantum Materials Database"}, "ground_state": {"method": "r²SCAN+U", "program": "our DFT code", "energy_above_hull_meV_per_atom": 0, "magnetic_order": "ferromagnetic", "kind_of_order_is_decided_in_this_method": false}, "notes_on_the_results": {"notes": ["Within 1.5 eV of the Fermi level the density of states, per eV and atom and averaged over about 0.1 eV, is highest (0.92) at the lower end of that range. Within 1.5 eV of the Fermi level it is lowest (0.044) at −0.40 eV.", "The remaining notes are on the crystal's structure and ground state.", "The magnetic order is undecided, since the lowest states are too close to rank with confidence.", "The electrons with a U may settle in several states, and this is the lowest that a search found in this cell.", "The crystal comes out as a metal with its U, which suits insulators: a U favours moments, and an order of charges or orbitals that would open a gap can be missed."]}, "run_times": {"this_property": ["Our DFT code, r²SCAN+U single point with density of states, 2 runs (10 atoms, 3,024-point k-mesh for the density of states, spin-polarised): 55 s (1,377 k-points) and 74 s (396 k-points) on 16 vCPUs."]}}